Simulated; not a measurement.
{"reaction": "[Hf(OH)₆]²⁻ + C₆H₆O ⇌ [Hf(C₆H₅O)(OH)₅]²⁻ + H₂O", "what": "Exchange of hydroxide, oxide or water for C₆H₆O, to give Hf(IV) with 1 × phenolate, at a net charge of −2", "ligand": {"name": "phenolate", "as_a_neutral_molecule": "C₆H₆O", "SMILES_without_its_movable_protons,_and_with_its_donors_numbered": "[O-:1]c1ccccc1"}, "about": "An equilibrium in water at 25 °C and infinite dilution, of the sort that decides what wet etches, cleans and polishes dissolve and keep in solution. A complex here has one central atom, and is given in its lowest form found, with whatever number of bound waters that has. Ions and ligands are crossed to fill series, so many of these species would really precipitate, polymerise or react further, or form too slowly to be seen, and none of that is considered.", "series": ["Exchange of hydroxide, oxide or water for C₆H₆O, to give M(IV) with 1 × phenolate, at a net charge of −2", "Exchange of hydroxide, oxide or water for L, with a charge of 0, to give Hf(IV) with 1 × L, at a net charge of −2", "Exchange of hydroxide, oxide or water for C₆H₆O, to give Hf(IV) with n × phenolate, at a net charge of −2", "Exchange of hydroxide, oxide or water for C₆H₆O, to give Hf(IV) with 1 × phenolate, at a net charge of q"], "method": {"solvent": "There are two models of the water, both inside a continuum. The fuller one gives each solute 12 explicit outer waters, beyond any that are bound to its centre. The other has no outer waters. The continuum has no hydrogen bonds, and hydrates small or highly charged ions too weakly, so without outer waters a reaction that neutralises charge is often too favourable by many powers of ten.", "structures": "The learned potential OrbMol-v2, with a cheap continuum and corrections from DFT, searched the number of bound waters, the donors, the protons' places, the shape and the conformation. The lowest forms were then relaxed in B3LYP-D4 by PySCF, in C-PCM water with SMD's radii, with def2-SVP on H to F, def2-TZVP on heavier atoms (less the main groups' f functions), and diffuse functions on N, chalcogens and halogens. They were ranked by their free energy in ωB97M-V, the main method, less 8 kJ/mol for each bound water, which is our estimate of its gain from outer waters. The lowest was given outer waters, as were any close second and any likely form with one or two more bound waters, which may last only among outer ones. The lowest of those was then taken, by that method and the potential's vibrations, or by DFT's own where those were in doubt. It's used in every method. The model with no outer waters uses the form from which that cluster was begun, which needn't be its own lowest. Except under its clusters, a species is described below as it is with no outer waters.", "outer_waters": "The learned potential searched about 250 arrangements of the outer waters on that form, and B3LYP-D4 relaxed the whole of the likeliest cluster in which the solute keeps its protons and ligands. Its vibrations are from one-sided differences of DFT's forces, less the potential's estimate of their anharmonic error. A solute X has the chemical potential of X(H₂O)₁₂, less that of (H₂O)₁₂ at a twelfth of the liquid's concentration. One minimum so stands for the liquid's many arrangements. Bound waters may come off as it relaxes, which leaves more than 12 outer ones, and those further ones are subtracted at water's own chemical potential. The solute's conformation isn't searched again among the waters, so it may keep an inner hydrogen bond that they would really open. A free ligand, or an ion with only water's ligands, usually has the mean of two or three independent searches. Any CCSD(T) value with outer waters is ωB97M-V's, plus what CCSD(T) changes in the reaction without them, in which each proton is for this counted as H₃O⁺ less H₂O. There is none if a species has another form among the waters.", "free_energies": "All methods share the terms for nuclear motion: a rigid rotor with B3LYP-D4's unscaled harmonic vibrations, from differences of its forces, with Grimme's free-rotor entropy for modes under about 100 cm⁻¹. Small imaginary wavenumbers, which waters' nearly free turns often give, count as real. The terms include the spin's multiplicity and the symmetry number, which for a complex and its clusters is that of its donors on the nearest ideal polyhedron, halved if it's chiral and its ligand isn't. A linear complex has the whole molecule's, if that is larger. Other forms, conformers and orbital degeneracy aren't counted. Solutes are at 1 mol/L, and water is the pure liquid.", "stand_ins": "So it searched again, with a closed-shell element standing in for the centre, for the forms and outer waters of [Hf(OH)₆]²⁻, and for the forms and outer waters of [Hf(C₆H₅O)(OH)₅]²⁻. DFT relaxed both results with the real element, and the second was taken if it was clearly lower or a new form.", "energies": "Final energies are single points by PySCF, in the def2-TZVPD basis with density fitting, in SMD's continuum of water at 25 °C, with SMD18's radii for Br and I and at least 2 Å for each metal. Elements past Kr have def2's scalar-relativistic core potentials, and there is no other relativity, no spin–orbit coupling and no counterpoise correction. The second continuum is C-PCM, with 1.2 times the van der Waals radii (1.32 Å for H, and at least 2.4 Å for metals) and no surface tensions. The values in a vacuum are on the same structures. There most ions with two or more negative charges don't bind their last electrons, which only the basis holds in. CCSD(T) is a composite estimate of its basis limit in a vacuum, with ωB97M-V's solvation energy added: Hartree–Fock in quadruple zeta, MP2's correlation extrapolated from triple and quadruple zeta (both by PySCF), and Psi4's DLPNO-CCSD(T) less its local MP2 in triple zeta, with its normal cut-offs, but for a tight one on pairs and looser ones on triples. The bases are jun-cc-pV(n+d)Z for H, B to F and Al to Cl, cc-pwCVnZ for the d block, and aug-cc-pwCVnZ less its highest diffuse shell for the heavier p block, with core potentials from Cu on. The d block's outer cores and the heavier p block's d shells are correlated, and other cores are frozen. On 14 small reactions of ours, the local approximation was 0.014 eV (0.6% of their mean size) from canonical CCSD(T) on average, and at most 0.04 eV (3%), and bound every complex a little too weakly.", "water": "With outer waters, a water molecule's chemical potential is the step from (H₂O)₁₂ to (H₂O)₁₃, by the means of about 16 searches of each. Without them, it's that of one molecule in the continuum, at 55.34 mol/L.", "properties": "Charges, spins and Wiberg's bond orders are of ωB97M-V's orbitals in SMD, in intrinsic atomic orbitals that are built on the free atoms' Hartree–Fock orbitals. The frontier levels are that calculation's too, where the lowest empty one is often a diffuse state, and the dipole is about the centre of mass.", "tests": "Of 464 species that were searched again with twice the starts, 13 came out over 14 kJ/mol lower with outer waters, which is 2.5 powers of ten in a constant, and 13 as much higher. The largest fall was 25 kJ/mol. Of 925 searches of outer waters on ions that had several, 1 ended over 25 kJ/mol above their middle one, or the lower of two. Such a stray is left out, but wouldn't be noticed in a complex with a ligand, which nearly always has only one. In 189 reactions with no outer waters, ωB97M-V/def2-QZVPPD was 2.9 kJ/mol from the main method on average (4.2% of their free energies' mean size). In 189 reactions with no outer waters, ωB97M-V by Psi4 was 0.9 kJ/mol from the main method on average (1.3% of their free energies' mean size).", "runs": "The runs below include those on rival forms, whose warnings needn't apply to the forms that are used."}, "doubts": ["Some of these results are doubtful; see the notes after them."], "results": [{"model": "with 12 outer waters", "equation": "[Hf(OH)₆]²⁻ + C₆H₆O ⇌ [Hf(C₆H₅O)(OH)₅]²⁻ + H₂O", "known_error": "We found too few measured constants of this sort to check it. As a rough guide, this is the check of our binding constants. Against 553 binding constants that were measured, or follow from measured constants, ωB97M-V's values with 12 outer waters were 2.5 powers of ten off on average (50% of their mean size), with a mean error of +1.8.", "scatter": "Independent searches of one solute's outer waters scatter by about 6 kJ/mol, which here is a standard deviation of about 1.3 in the value.", "log₁₀ K of exchange": {"ωB97M-V": 5.3, "PBE0-D3(BJ)": 5.1, "r²SCAN-D4": 5.1, "CCSD(T)": 5.6}, "agreement": "The 4 methods agree in sign, and span 0.5, or 9% of ωB97M-V's value. They share the structures and the model of the water, whose errors aren't in that spread."}, {"model": "with no outer waters", "equation": "[Hf(OH)₆]²⁻ + C₆H₆O ⇌ [Hf(C₆H₅O)(OH)₅]²⁻ + H₂O", "known_error": "We found too few measured constants of this sort to check it. As a rough guide, this is the check of our binding constants. Against 553 binding constants that were measured, or follow from measured constants, ωB97M-V's values with no outer waters were 9.3 powers of ten off on average (185% of their mean size), with a mean error of +9.3.", "log₁₀ K of exchange": {"ωB97M-V": 2.7, "PBE0-D3(BJ)": 3.1, "r²SCAN-D4": 3.2, "LC-ωPBE-D3(BJ)": 2.8, "CCSD(T)": 2.9}, "agreement": "The 5 methods agree in sign, and span 0.5, or 19% of ωB97M-V's value. They share the structures and the model of the water, whose errors aren't in that spread.", "in_another_continuum": {"ωB97M-V in C-PCM": 3.6}}], "free_energy's_parts_kJ_per_mol": {"ωB97M-V energy in a vacuum": -96.8, "ωB97M-V SMD solvation": 64.0, "B3LYP-D4 nuclear motion, with spin and symmetry": 17.6, "total with no outer waters": -15.3, "ωB97M-V change to the model with outer waters": -15.1, "total with 12 outer waters": -30.4}, "species": [{"species": "[Hf(OH)₆]²⁻", "spin": "singlet", "coordination_number": 6, "shape": "octahedral", "bonds_to_the_centre": [{"donor": "OH", "B3LYP-D4_lengths_Å": [2.108, 2.112, 2.114, 2.118, 2.126, 2.126], "ωB97M-V_bond_orders": [0.65, 0.64, 0.63, 0.62, 0.61, 0.61]}], "ωB97M-V_charges_e": {"Hf": 1.63, "OH, on average": -0.6}, "most_positive_proton": {"on": "O", "ωB97M-V_charge_e": 0.374, "B3LYP-D4_bond_length_Å": 0.967}, "ωB97M-V_levels_eV": {"highest filled": -9.742, "lowest empty": 0.902}, "ωB97M-V_dipole_D": 4.45, "ωB97M-V_SMD_solvation_energy_kJ_per_mol": -929.7, "CCSD_T1_diagnostic": 0.016, "B3LYP-D4_zero_point_energy_kJ_per_mol": 187.4, "B3LYP-D4_symmetric_stretch_of_the_bonds_to_the_centre_cm⁻¹": 537, "symmetry_number": 24, "searched": {"relaxations by the learned potential": 528, "constitutions ranked by DFT": 17, "forms that DFT began to relax": 11}, "its_clusters_with_outer_waters": [{"hydrogen_bonds_given_to_the_outer_waters": 6, "hydrogen_bonds_taken_from_them": 11, "ωB97M-V_charge_on_them_e": -0.8, "B3LYP-D4_bonds_to_the_centre_Å": {"OH": [2.093, 2.116, 2.118, 2.132, 2.136, 2.139]}, "ωB97M-V_chemical_potential_less_that_with_no_outer_waters_kJ_per_mol": -43.4}, {"hydrogen_bonds_given_to_the_outer_waters": 4, "hydrogen_bonds_taken_from_them": 11, "ωB97M-V_charge_on_them_e": -0.84, "B3LYP-D4_bonds_to_the_centre_Å": {"OH": [2.063, 2.105, 2.118, 2.138, 2.14, 2.162]}, "ωB97M-V_chemical_potential_less_that_with_no_outer_waters_kJ_per_mol": -56.5}, {"hydrogen_bonds_given_to_the_outer_waters": 4, "hydrogen_bonds_taken_from_them": 11, "ωB97M-V_charge_on_them_e": -0.83, "B3LYP-D4_bonds_to_the_centre_Å": {"OH": [2.102, 2.112, 2.114, 2.127, 2.134, 2.139]}, "ωB97M-V_chemical_potential_less_that_with_no_outer_waters_kJ_per_mol": -53.1}]}, {"species": "C₆H₆O", "spin": "singlet", "most_positive_proton": {"on": "O", "ωB97M-V_charge_e": 0.419, "B3LYP-D4_bond_length_Å": 0.97}, "ωB97M-V_most_negative_donor's_charge_e": -0.57, "ωB97M-V_levels_eV": {"highest filled": -8.625, "lowest empty": 1.173}, "ωB97M-V_dipole_D": 1.96, "ωB97M-V_SMD_solvation_energy_kJ_per_mol": -23.2, "CCSD_T1_diagnostic": 0.0111, "B3LYP-D4_zero_point_energy_kJ_per_mol": 273.9, "symmetry_number": 1, "searched": {"relaxations by the learned potential": 132, "constitutions ranked by DFT": 1, "forms that DFT began to relax": 1}, "its_clusters_with_outer_waters": [{"hydrogen_bonds_given_to_the_outer_waters": 1, "hydrogen_bonds_taken_from_them": 2, "ωB97M-V_charge_on_them_e": 0.02, "ωB97M-V_chemical_potential_less_that_with_no_outer_waters_kJ_per_mol": 15.0}, {"hydrogen_bonds_given_to_the_outer_waters": 1, "hydrogen_bonds_taken_from_them": 2, "ωB97M-V_charge_on_them_e": 0.0, "ωB97M-V_chemical_potential_less_that_with_no_outer_waters_kJ_per_mol": 13.9}, {"hydrogen_bonds_given_to_the_outer_waters": 1, "hydrogen_bonds_taken_from_them": 2, "ωB97M-V_charge_on_them_e": 0.0, "ωB97M-V_chemical_potential_less_that_with_no_outer_waters_kJ_per_mol": 15.1}]}, {"species": "[Hf(C₆H₅O)(OH)₅]²⁻", "spin": "singlet", "coordination_number": 6, "shape": "octahedral", "opposite_each_other": ["OH and OH", "OH and OH", "OH and phenolic O of C₆H₅O"], "bonds_to_the_centre": [{"donor": "phenolic O of C₆H₅O", "B3LYP-D4_lengths_Å": [2.135], "ωB97M-V_bond_orders": [0.54]}, {"donor": "OH", "B3LYP-D4_lengths_Å": [2.1, 2.106, 2.106, 2.112, 2.114], "ωB97M-V_bond_orders": [0.65, 0.64, 0.65, 0.64, 0.63]}], "ωB97M-V_charges_e": {"Hf": 1.61, "C₆H₅O": -0.65, "OH, on average": -0.59}, "most_positive_proton": {"on": "O", "ωB97M-V_charge_e": 0.375, "B3LYP-D4_bond_length_Å": 0.966}, "ωB97M-V_levels_eV": {"highest filled": -7.992, "lowest empty": 0.913}, "ωB97M-V_dipole_D": 7.27, "ωB97M-V_SMD_solvation_energy_kJ_per_mol": -858.2, "CCSD_T1_diagnostic": 0.015, "B3LYP-D4_zero_point_energy_kJ_per_mol": 403.1, "symmetry_number": 4, "searched": {"relaxations by the learned potential": 352, "constitutions ranked by DFT": 17, "forms that DFT began to relax": 15}, "B3LYP-D4_harmonic_wavenumbers_cm⁻¹": "21 32 55 98 106 108 146 151 162 180 195 204 207 222 234 240 255 279 312 409 410 416 428 429 458 466 486 515 524 531 540 570 591 628 713 785 842 863 915 994 1001 1013 1038 1081 1146 1159 1299 1310 1352 1473 1509 1614 1640 3164 3169 3181 3184 3193 3810 3832 3833 3837 3838", "B3LYP-D4_atoms_Å": "Hf 0.000 0.000 0.000; O -1.987 -0.753 -0.211; C -3.219 -0.250 -0.213; C -3.677 0.560 -1.279; C -4.973 1.085 -1.272; C -5.847 0.821 -0.211; C -5.403 0.018 0.849; C -4.111 -0.511 0.854; H -3.000 0.762 -2.113; H -5.302 1.708 -2.109; H -6.859 1.232 -0.209; H -6.074 -0.199 1.686; H -3.767 -1.135 1.683; O -0.911 1.898 0.055; O 0.340 0.309 -2.063; O -0.121 -0.419 2.061; O 0.692 -1.974 -0.296; O 1.843 0.890 0.471; H -1.835 1.988 -0.217; H 0.858 -0.340 -2.556; H 0.633 -0.220 2.631; H 0.794 -2.307 -1.198; H 2.314 1.312 -0.260", "its_clusters_with_outer_waters": [{"hydrogen_bonds_given_to_the_outer_waters": 3, "hydrogen_bonds_taken_from_them": 11, "ωB97M-V_charge_on_them_e": -0.79, "B3LYP-D4_bonds_to_the_centre_Å": {"phenolic O of C₆H₅O": [2.104], "OH": [2.094, 2.108, 2.124, 2.129, 2.136]}, "ωB97M-V_chemical_potential_less_that_with_no_outer_waters_kJ_per_mol": -60.5}], "the_first_cluster's_B3LYP-D4_atoms_Å": "Hf 0.000 0.000 0.000; O -1.890 -0.651 -0.658; C -3.166 -0.238 -0.639; C -3.892 -0.127 -1.843; C -5.226 0.288 -1.828; C -5.863 0.602 -0.622; C -5.145 0.497 0.576; C -3.811 0.082 0.574; H -3.393 -0.370 -2.784; H -5.773 0.367 -2.772; H -6.907 0.927 -0.615; H -5.628 0.739 1.526; H -3.254 -0.002 1.508; O -0.911 1.903 0.245; O 0.588 0.408 -1.983; O -0.502 -0.780 1.916; O 1.010 -1.864 -0.263; O 1.687 0.943 0.805; H -1.744 2.066 -0.219; H 0.269 -0.182 -2.696; H 0.277 -0.862 2.495; H 1.500 -1.918 -1.096; H 1.730 1.911 0.733; O 2.904 -2.499 1.494; H 2.979 -3.460 1.587; H 2.157 -2.337 0.844; O 3.215 -0.458 -2.383; H 3.617 -0.409 -1.487; H 2.296 -0.128 -2.240; O 1.684 2.740 -2.645; H 1.263 1.855 -2.440; H 2.625 2.540 -2.761; O 1.023 3.775 -0.105; H 0.247 3.172 0.027; H 1.346 3.520 -0.997; O -2.067 -2.950 1.930; H -1.484 -2.136 1.940; H -2.898 -2.646 1.533; O 2.150 -0.389 3.190; H 2.486 -1.209 2.770; H 2.031 0.214 2.417; O -0.404 -4.151 0.004; H 0.176 -3.347 -0.083; H -1.057 -3.868 0.683; O -0.198 -1.540 -3.947; H -0.698 -2.145 -3.343; H 0.626 -2.010 -4.146; O -1.378 2.868 2.754; H -1.192 2.538 1.838; H -1.641 2.055 3.235; O -1.743 -2.932 -2.156; H -1.287 -3.531 -1.523; H -1.832 -2.100 -1.629; O 4.096 -0.196 0.278; H 3.245 0.278 0.478; H 3.953 -1.075 0.680; O -2.073 0.336 3.792; H -1.511 -0.094 3.086; H -1.660 0.078 4.629"}], "notes_on_the_results": {"doubts": ["[Hf(OH)₆]²⁻: In a cluster with outer waters: It has an imaginary wavenumber of 114i cm⁻¹, which was counted as real, so it may not be a minimum."]}, "run_times": ["a search by a learned potential (OrbMol-v2, with a cheap continuum), with single points by B3LYP-D4 in C-PCM water in PySCF, 3 runs (3 to 13 atoms): 18 to 132 s each on 8 vCPUs (AMD EPYC).", "relaxation of the likeliest forms by B3LYP-D4 in C-PCM water, in PySCF, 5 runs (13 to 26 atoms): 139 to 1,484 s each on 8 vCPUs (AMD EPYC, Intel Xeon).", "a search by a learned potential (OrbMol-v2, with a cheap continuum), with single points and forces by B3LYP-D4 in C-PCM water in PySCF, 2 runs (19 to 29 atoms): 246 to 842 s each on 8 vCPUs (AMD EPYC).", "a search by a learned potential (OrbMol-v2, with a cheap continuum and a closed-shell stand-in for the centre), with single points by B3LYP-D4 in C-PCM water in PySCF (13 atoms): 66 s on 8 vCPUs (Intel Xeon).", "a search by a learned potential (OrbMol-v2, with a cheap continuum and a closed-shell stand-in for the centre), with single points and forces by B3LYP-D4 in C-PCM water in PySCF, 2 runs (19 to 29 atoms): 197 to 775 s each on 8 vCPUs (AMD EPYC).", "relaxation of the likeliest forms by B3LYP-D4 in C-PCM water, in PySCF, 2 runs (3 to 13 atoms): 17 to 45 s each on 4 vCPUs (AMD EPYC).", "vibrations by B3LYP-D4 in C-PCM water, in PySCF, 2 runs (3 to 13 atoms): 5 to 254 s each on 4 vCPUs (AMD EPYC).", "def2-TZVPD single points in PySCF, in four functionals in SMD water, and in ωB97M-V also in C-PCM and a vacuum, 9 runs (3 to 23 atoms): 11 to 1,252 s each on 4 vCPUs (AMD EPYC).", "vibrations by B3LYP-D4 in C-PCM water, in PySCF, 2 runs (13 to 23 atoms): 157 to 591 s each on 16 vCPUs (AMD EPYC, Intel Xeon).", "a search for forms with more bound waters by a learned potential (OrbMol-v2, with a cheap continuum), with single points by B3LYP-D4 in C-PCM water in PySCF, 2 runs (19 to 29 atoms): 61 to 184 s each on 8 vCPUs (AMD EPYC).", "a search of outer waters by a learned potential (OrbMol-v2, with a cheap continuum), 7 runs (49 to 59 atoms): 453 to 1,398 s each on 32 vCPUs (AMD EPYC, Intel Xeon).", "relaxation with outer waters by B3LYP-D4 in C-PCM water, in PySCF, 11 runs (49 to 59 atoms): 419 to 2,248 s each on 16 vCPUs (AMD EPYC).", "a search of outer waters by a learned potential (OrbMol-v2, with a cheap continuum), with a closed-shell stand-in for the centre, 4 runs (49 to 59 atoms): 694 to 1,255 s each on 32 vCPUs (AMD EPYC, Intel Xeon).", "vibrations with outer waters by B3LYP-D4 in C-PCM water, in PySCF, 12 runs (49 to 59 atoms): 1,106 to 3,177 s each on 32 vCPUs (AMD EPYC, Intel Xeon).", "def2-TZVPD single points in PySCF, in three functionals in SMD water, 6 runs (49 atoms): 775 to 951 s each on 16 vCPUs (AMD EPYC, Intel Xeon).", "def2-TZVPD single points in PySCF, in three functionals in SMD water (59 atoms): 1,202 s on 32 vCPUs (Intel Xeon)."]}